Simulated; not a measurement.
{"formula": "MgP6N12H4", "space_group": "Cmce", "property": "phonon spectrum", "method": {"name": "harmonic phonons by finite displacements in r²SCAN", "program": "The DFT code for the forces and phonopy 4.13 for the interpolation, with our own scripts for the force constants and sums", "known_error": "In our tests of r²SCAN on insulators without moments, the highest optical frequency at Γ, without any longitudinal shift, was typically 1.3% from the measured one (91 crystals) and the entropy at 298 K 1.2% (62), with nine in ten within about 6 and 4%, but one soft polar mode was 30% too low."}, "notes": ["The force constants are from frozen waves at 6 distinct wavevectors, on a superlattice that is at least 9 Å across. One 10.5 Å across wasn't run, since it might have passed our limits on one calculation's memory, time or number of runs.", "The LO–TO splitting is from Born charges and ε∞ found by perturbation theory with r²SCAN.", "The optical frequencies at Γ are without the shift of the longitudinal modes.", "On a superlattice under 10 Å across the displacements may be off by 5% or more, since it has few of the long waves on which they rest.", "The sums over the modes are given whether or not the crystal survives to each temperature, and leave out anharmonicity and thermal expansion.", "An instability between the calculated wavevectors could be missed, as could a weak one to a uniform strain.", "The Debye temperature is that of a Debye spectrum with the same mean frequency, and can lie far from the usual one, which rests on the sound waves.", "The dispersion's lines are in the reciprocal axes of the conventional cell, and run from Γ up to the wave that doubles the primitive cell. A point with * is interpolated, which is least sure for the lowest branches, and can make a real mode imaginary. At ζ = 0 the longitudinal modes have their shift for that direction. On a superlattice under 10 Å across, a low mode with * can be off by half or more, as one was in our test of HfVGe. Only the lowest and the highest modes are listed, and … stands for the rest.", "Wavevectors q are in the reciprocal axes of the conventional cell.", "The remaining notes are on the crystal's structure and ground state.", "The gap in r²SCAN is typically 20 to 30% too narrow, by our tests."], "values": {"has_imaginary_modes": false, "highest_frequency_cm-1": 3413, "optical_frequencies_at_gamma_cm-1": [64, 67, 87, 87, 119, 121, 127, 135, 161, 170, 185, 201, 212, 213, 217, 237, 243, 252, 255, 266, 275, 278, 278, 290, 293, 307, 323, 355, 361, 362, 362, 371, 375, 378, 380, 383, 397, 402, 407, 409, 422, 426, 432, 449, 450, 450, 456, 459, 461, 465, 468, 472, 481, 484, 503, 513, 518, 562, 569, 572, 578, 589, 591, 592, 594, 605, 620, 673, 674, 690, 690, 707, 707, 723, 735, 743, 743, 778, 778, 779, 780, 805, 833, 833, 850, 854, 854, 854, 854, 858, 860, 878, 887, 887, 889, 912, 913, 915, 916, 943, 1018, 1031, 1031, 1057, 1057, 1061, 1061, 1076, 1076, 1077, 1078, 1110, 1110, 1117, 1117, 1138, 1138, 1241, 1250, 1304, 1304, 1326, 1326, 1361, 1379, 1380, 1392, 3373, 3373, 3373, 3374, 3383, 3383, 3385, 3389], "highest_longitudinal_frequency_at_gamma_cm-1": 3395, "frequencies_at_zone_boundary_cm-1": {"q = (0, 0, 1/2)": [37, 37, 39, 39, 65, 65, 108, 108, 112, 112, 160, 160, 189, 189, 193, 193, 215, 215, 241, 241, 255, 255, 268, 268, 286, 286, 296, 296, 319, 319, 355, 355, 368, 368, 373, 373, 379, 379, 392, 392, 402, 402, 421, 421, 430, 430, 450, 450, 454, 454, 459, 459, 466, 466, 477, 477, 496, 496, 516, 516, 566, 566, 576, 576, 589, 589, 594, 594, 620, 620, 674, 674, 690, 690, 707, 707, 735, 735, 743, 743, 778, 778, 780, 780, 833, 833, 849, 849, 854, 854, 854, 854, 859, 859, 886, 886, 888, 888, 913, 913, 916, 916, 1018, 1018, 1031, 1031, 1057, 1057, 1061, 1061, 1076, 1076, 1078, 1078, 1110, 1110, 1117, 1117, 1138, 1138, 1250, 1250, 1304, 1304, 1326, 1326, 1380, 1380, 1392, 1392, 3373, 3373, 3373, 3373, 3383, 3383, 3389, 3389], "q = (1, 0, 0)": [90, 111, 160, 160, 169, 170, 184, 199, 199, 203, 216, 216, 218, 219, 225, 226, 227, 227, 228, 238, 242, 245, 246, 248, 271, 292, 311, 319, 323, 334, 337, 341, 346, 348, 364, 364, 366, 368, 398, 399, 401, 409, 411, 412, 415, 417, 433, 444, 445, 454, 460, 466, 471, 475, 478, 479, 483, 488, 507, 507, 508, 510, 513, 513, 554, 555, 583, 584, 634, 634, 702, 704, 704, 705, 715, 716, 718, 720, 725, 727, 752, 754, 758, 758, 822, 822, 837, 837, 848, 848, 862, 864, 864, 866, 897, 899, 899, 900, 917, 922, 951, 951, 964, 964, 965, 966, 1044, 1044, 1045, 1045, 1137, 1137, 1144, 1149, 1159, 1163, 1168, 1174, 1190, 1197, 1220, 1221, 1315, 1321, 1336, 1341, 1347, 1350, 1353, 1355, 3373, 3373, 3374, 3374, 3383, 3383, 3412, 3413], "q = (1, 0, 1/2)": [101, 101, 160, 160, 169, 169, 191, 191, 201, 201, 218, 218, 219, 219, 221, 221, 231, 231, 235, 235, 243, 243, 246, 246, 281, 281, 315, 315, 330, 330, 340, 340, 347, 347, 365, 365, 366, 366, 399, 399, 404, 404, 413, 413, 414, 414, 442, 442, 447, 447, 463, 463, 473, 473, 479, 479, 486, 486, 507, 507, 508, 508, 513, 513, 555, 555, 584, 584, 634, 634, 703, 703, 705, 705, 715, 715, 719, 719, 726, 726, 753, 753, 758, 758, 822, 822, 837, 837, 848, 848, 863, 863, 866, 866, 898, 898, 899, 899, 920, 920, 951, 951, 964, 964, 965, 965, 1044, 1044, 1045, 1045, 1137, 1137, 1146, 1146, 1160, 1160, 1171, 1171, 1194, 1194, 1221, 1221, 1318, 1318, 1339, 1339, 1348, 1348, 1354, 1354, 3373, 3373, 3374, 3374, 3383, 3383, 3412, 3412], "q = (1/2, 1/2, 1/2)": [119, 119, 130, 130, 164, 164, 164, 164, 197, 197, 198, 198, 216, 216, 227, 227, 250, 250, 272, 272, 281, 281, 298, 298, 307, 307, 324, 324, 326, 326, 357, 357, 378, 378, 379, 379, 392, 392, 414, 414, 421, 421, 441, 441, 445, 445, 449, 449, 453, 453, 462, 462, 469, 469, 480, 480, 489, 489, 528, 528, 537, 537, 552, 552, 555, 555, 584, 584, 584, 584, 615, 615, 616, 616, 728, 728, 732, 732, 760, 760, 766, 766, 798, 798, 801, 801, 817, 817, 833, 833, 854, 854, 863, 863, 922, 922, 928, 928, 932, 932, 936, 936, 936, 936, 939, 939, 1059, 1059, 1060, 1060, 1136, 1136, 1152, 1152, 1172, 1172, 1176, 1176, 1227, 1227, 1231, 1231, 1319, 1319, 1320, 1320, 1354, 1354, 1354, 1354, 3376, 3376, 3376, 3376, 3386, 3386, 3386, 3386], "q = (1/2, 1/2, 0)": [119, 119, 130, 130, 160, 160, 169, 169, 197, 197, 198, 198, 215, 215, 226, 226, 249, 249, 276, 276, 277, 277, 297, 297, 310, 310, 319, 319, 329, 329, 357, 357, 376, 376, 380, 380, 392, 392, 414, 414, 421, 421, 441, 441, 445, 445, 448, 448, 453, 453, 462, 462, 469, 469, 480, 480, 490, 490, 528, 528, 536, 536, 552, 552, 555, 555, 584, 584, 584, 584, 615, 615, 617, 617, 728, 728, 731, 731, 760, 760, 765, 765, 798, 798, 801, 801, 817, 817, 833, 833, 854, 854, 863, 863, 922, 922, 928, 928, 932, 932, 936, 936, 936, 936, 939, 939, 1059, 1059, 1060, 1060, 1136, 1136, 1152, 1152, 1172, 1172, 1176, 1176, 1227, 1227, 1231, 1231, 1319, 1319, 1320, 1320, 1354, 1354, 1354, 1354, 3376, 3376, 3376, 3376, 3386, 3386, 3386, 3386]}, "dispersion_cm-1": {"(ζ, 0, 0)": {"ζ = 0": [0, 0, 0, 64, 67, 87, 87, 119, 121, 127, 135, 161, 170, 191, 201, 212, 213, "…", 3374, 3383, 3383, 3385, 3389, 3395], "ζ = 1/2*": [80, 93, 109, 111, 129, 134, 144, 156, 168, 181, 185, 195, 207, 208, 219, "…", 3379, 3380, 3381, 3403, 3406], "ζ = 1": [90, 111, 160, 161, 169, 170, 184, 199, 199, 203, 215, 216, 218, 219, 225, "…", 3374, 3383, 3383, 3412, 3413]}, "(0, ζ, 0)": {"ζ = 0": [0, 0, 0, 64, 67, 87, 87, 119, 121, 127, 135, 161, 170, 185, 201, 212, 213, "…", 3374, 3383, 3384, 3385, 3389], "ζ = 1/2*": [125, 125, 131, 148, 153, 158, 163, 186, 196, 201, 206, 212, 215, 222, 223, "…", 3374, 3382, 3382, 3394, 3394], "ζ = 1": [90, 111, 160, 161, 169, 170, 184, 199, 199, 203, 215, 216, 218, 219, 225, "…", 3374, 3383, 3383, 3412, 3413]}, "(0, 0, ζ)": {"ζ = 0": [0, 0, 0, 64, 67, 87, 87, 119, 121, 127, 135, 161, 170, 185, 201, 212, 213, "…", 3373, 3373, 3374, 3383, 3383, 3389, 3389], "ζ = 1/4*": [19, 20, 33, 54, 56, 96, 96, 97, 118, 126, 147, 167, 170, 188, 199, "…", 3373, 3373, 3373, 3373, 3383, 3383, 3389, 3389], "ζ = 1/2": [37, 37, 39, 39, 65, 65, 108, 108, 112, 112, 160, 160, 189, 189, 193, 193, 215, 215, 241, 241, 255, 255, 268, 268, 286, 286, 296, 296, 319, 319, "…", 1392, 1392, 3373, 3373, 3373, 3373, 3383, 3383, 3389, 3389]}}, "density_of_states": {"bin_width_cm-1": 200, "percent_of_modes": [8, 22, 21, 11, 15, 9, 8, 0, 0, 0, 0, 0, 0, 0, 0, 0, 5, 0]}, "mean_frequency_cm-1": 804, "mean_frequency_by_element_cm-1": {"Mg": 247, "P": 589, "N": 672, "H": 1664}, "debye_temperature_of_the_mean_frequency_K": 1543, "widest_gap_cm-1": 1981, "branch_groups": [{"branches": 106, "range_cm-1": [0, 1032], "kinetic_energy_percent": {"N": 54, "P": 31}}, {"branches": 16, "range_cm-1": [1044, 1274], "kinetic_energy_percent": {"N": 79, "P": 19}}, {"branches": 8, "range_cm-1": [1303, 1392], "kinetic_energy_percent": {"H": 78, "N": 19}}, {"branches": 8, "range_cm-1": [3373, 3413], "kinetic_energy_percent": {"H": 93}}], "zero_point_energy_meV_per_atom": 149.6, "vibrational_free_energy_meV_per_atom": {"50 K": 150, "100 K": 149, "200 K": 146, "298 K": 138, "600 K": 92, "1000 K": -15}, "vibrational_entropy_J_per_K_mol_atoms": {"50 K": 0.2, "100 K": 1.4, "200 K": 5.2, "298 K": 9.2, "600 K": 20.2, "1000 K": 30.7}, "isochoric_heat_capacity_J_per_K_mol_atoms": {"50 K": 0.7, "100 K": 3.1, "200 K": 8.2, "298 K": 12.2, "600 K": 18.8, "1000 K": 21.8}, "isochoric_specific_heat_at_298_K_J_per_g_K": 0.736, "mean_on_site_force_constant_N_per_m": {"Mg": 97, "P": 810, "N": 515, "H": 250}, "rms_displacement_along_one_axis_at_298_K_Å": {"Mg": 0.082, "P": 0.057, "N": 0.073, "H": 0.155}, "rms_displacement_along_one_axis_at_0_K_Å": {"Mg": 0.055, "P": 0.038, "N": 0.052, "H": 0.136}, "rms_displacement_by_axis_at_298_K_Å": {"Mg": {"a": 0.081, "b": 0.078, "c": 0.085}, "P": {"a": 0.059, "b": 0.052, "c": 0.059}, "N": {"a": 0.076, "b": 0.07, "c": 0.072}, "H": {"a": 0.112, "b": 0.206, "c": 0.128}}}, "structure": {"cell": {"a": 8.441, "b": 4.838, "c": 21.483}, "sites": [["Mg", "4a", 0, 0, 0], ["P", "8f", 0, 0.0965, 0.2889], ["P", "16g", 0.1646, 0.0041, 0.413], ["N", "8f", 0, 0.0772, 0.774], ["N", "8f", 0, 0.13, 0.4377], ["N", "16g", 0.1525, 0.0212, 0.3343], ["N", "16g", 0.1844, 0.1844, 0.0658], ["H", "16g", 0.2398, 0.0154, 0.1872]], "relaxed_in": "r²SCAN", "starting_structure": "a calculated one from the Materials Project"}, "ground_state": {"method": "r²SCAN", "program": "dft", "energy_above_hull_meV_per_atom": 0, "magnetic_order": "none"}, "notes_on_the_results": {"notes": ["The zone's boundary is listed only where a wave doubles the cell. The softest mode there has 49% of its kinetic energy on P and 45% on N, and moves the atoms mostly along a."]}, "run_times": {"this_property": ["r²SCAN single point, 170 runs: from 9 s (46 atoms, 64 k-points) to 66 s (92 atoms, 32 k-points) on 16 vCPUs, summing to 90 min.", "r²SCAN DFPT permittivity and Born charges with their ground state (46 atoms, 24 k-points, further k-points of its own for the field's response): 31 s on 16 vCPUs (AMD EPYC).", "phonopy, phonon spectrum and thermal properties from given force constants (46 atoms): 57 s on 4 vCPUs (Intel Xeon).", "phonopy, phonon density of states from given force constants (46 atoms): 17 s on 4 vCPUs (Intel Xeon).", "phonopy, phonon dispersion from given force constants (46 atoms): 3 s on 4 vCPUs (Intel Xeon).", "Together these used 24 vCPU-hours."]}}